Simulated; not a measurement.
{"formula": "La2GeSi", "space_group": "C2/m", "property": "plasma frequency and Fermi velocity", "method": {"name": "r²SCAN", "program": "The DFT code and BoltzTraP2 26.3.1", "known_error": "In our tests on 28 metals, its plasma frequencies missed the measured ones by 13% in the median and were mostly too high, most of all in the magnets Fe and FeSn, at 1.7 and 2.6 times the measured."}, "notes": ["BoltzTraP2 interpolated the bands from 2761 irreducible k-points. The sums over the Fermi surface are at 300 K, without spin–orbit coupling. The plasma frequency is Drude's, unscreened. All electrons are taken to have one mean free path λ, which isn't calculated. Correlations that make electrons heavier are left out.", "These are the figures of the magnetic order that is given, and can change much with that order."], "structure": {"cell": {"a": 13.7, "b": 4.597, "c": 6.704, "beta": 90.76}, "sites": [["La", "4i", 0.0493, 0, 0.2479], ["La", "4i", 0.2255, 0, 0.743], ["Ge", "4i", 0.4, 0, 0.0639], ["Si", "4i", 0.4094, 0, 0.4429]], "relaxed_in": "r²SCAN", "starting_structure": "a calculated one from the Open Quantum Materials Database"}, "values": {"plasma_frequency_eV": 2.43, "rms_fermi_velocity_1e5_m_per_s": 3.18, "resistivity_times_mean_free_path_1e-16_ohm_m2": 28.0, "lowest_plasma_frequency_eV": 2.23, "highest_plasma_frequency_eV": 2.69, "resistivity_times_mean_free_path_along_best_axis_1e-16_ohm_m2": 23.8, "resistivity_times_mean_free_path_along_worst_axis_1e-16_ohm_m2": 31.3}, "ground_state": {"method": "r²SCAN", "program": "dft", "energy_above_hull_meV_per_atom": 14, "magnetic_order": "antiferromagnetic"}, "notes_on_the_results": {"notes": ["The plasma frequency is 2.69 eV along [101], 2.34 at 26° from c and 2.23 along b, with a root mean square of 2.43. On their own k-mesh, these sums have 0.59 states per eV and atom at the Fermi level.", "The resistivity times λ is 23.8 × 10⁻¹⁶ Ω m² along [101], 30.1 at 25° from c and 31.3 along b, with a harmonic mean of 28.0.", "The remaining notes are on the crystal's structure and ground state.", "Each spin is spread over several atoms or lies between them. The spin density's absolute value adds up to 0.39 μB per formula unit, and the moments within atomic spheres, without their signs, to 0.12. The state that counts as parallel spins has a net moment of 0.28 μB per formula unit, though part of that state's own spin density is opposed, so that its absolute value adds up to 0.37. DFT often gives a metal weak moments that the real one lacks, so this one's may not be real."]}, "run_times": {"this_property": ["r²SCAN single point with band energies (16 atoms, 216 k-points, bands at 55 k-points, spin-polarised): 5.0 min on 4 vCPUs (Intel Xeon).", "r²SCAN single point with band energies, 12 runs (16 atoms, 216 k-points, spin-polarised): from 83 s (bands at 518 k-points) to 9.5 min (bands at 148 k-points) on 16 vCPUs, summing to 54 min.", "BoltzTraP2, band interpolation and Boltzmann transport, 5 runs (16 atoms, 16 bands): from 4 s (55 irreducible k-points) to 45 s (2,761 irreducible k-points) on 4 vCPUs (AMD EPYC), summing to 68 s.", "Together these used 15 vCPU-hours."]}}